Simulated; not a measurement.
{"formula": "CuMg14AlO16", "space_group": "Pmmm", "property": "refractive index and optical absorption", "method": {"name": "r²SCAN by independent particles, moved to HSE06's gap, without excitons, local fields, phonons or spin–orbit coupling", "program": "dft", "known_error": "In our tests on 54 crystals with direct gaps over 1.2 eV, it missed the refractive index measured below the gap by 3% on average, while Abbe numbers were about a quarter too high, and absorption near the edge was often only half the measured."}, "notes": ["But for a few atoms, the crystal's cell is nearly 16 copies of a smaller one. The smaller cell's bands and phonon branches are folded into this one's zone, so a gap may be direct, or a state or mode lie at Γ, only by that folding.", "The onsets share the error of HSE06's gap. In our tests on 80 compounds of Cu or Ag, HSE06 missed the measured gap by 0.35 eV on average, and was usually too narrow.", "The remaining notes are on the crystal's structure and ground state.", "r²SCAN binds monovalent Cu in oxides too weakly against divalent Cu and the metal, by about 0.1 eV for each Cu atom in our test against measurement. So it makes Cu₂O unstable against CuO and Cu, though the real one is stable.", "r²SCAN puts Cu's and Ag's filled d levels too high, so such a compound's gap is typically 0.8 to 1.5 eV too narrow, and can close."], "caution": "The crystal's structure or ground state is in some doubt; see the notes after the results.", "values": {"refractive_index_at_long_wavelengths": 1.7, "electronic_permittivity": 2.91, "refractive_index_at_589_nm": 1.72, "refractive_index_at_589_nm_by_polarisation": {"along a": 1.73, "along b": 1.71, "along c": 1.72}, "birefringence_at_long_wavelengths": 0.015, "birefringence_at_589_nm": 0.019, "abbe_number": 59, "onset_of_direct_absorption_at_1_per_μm_eV": 4.38, "onset_above_band_gap_eV": 1.73, "onset_of_direct_absorption_at_10_per_μm_eV": 7.1, "direct_absorption_at_589_nm_per_μm": 0, "efficiency_of_an_ideal_solar_cell_0.5_μm_thick_by_direct_absorption_percent": 0.0}, "structure": {"cell": {"a": 4.176, "b": 8.404, "c": 8.468}, "sites": [["Cu", "1a", 0, 0, 0], ["Mg", "1e", 0, 0.5, 0], ["Mg", "1g", 0, 0.5, 0.5], ["Mg", "2o", 0.5, 0.2472, 0], ["Mg", "2p", 0.5, 0.2499, 0.5], ["Mg", "2s", 0.5, 0, 0.2447], ["Mg", "2t", 0.5, 0.5, 0.248], ["Mg", "4u", 0, 0.2477, 0.2453], ["Al", "1c", 0, 0, 0.5], ["O", "1b", 0.5, 0, 0], ["O", "1d", 0.5, 0, 0.5], ["O", "1f", 0.5, 0.5, 0], ["O", "1h", 0.5, 0.5, 0.5], ["O", "2m", 0, 0.262, 0], ["O", "2n", 0, 0.237, 0.5], ["O", "2q", 0, 0, 0.2844], ["O", "2r", 0, 0.5, 0.2558], ["O", "4v", 0.5, 0.2486, 0.2507]], "relaxed_in": "r²SCAN", "starting_structure": "a calculated one from the Materials Project"}, "ground_state": {"method": "r²SCAN", "program": "dft", "energy_above_hull_meV_per_atom": 55, "magnetic_order": "none"}, "notes_on_the_results": {"notes": ["Every transition is moved up by 1.66 eV, which makes the least direct gap 3.78 eV, as in HSE06. The band gap in HSE06 is 2.65 eV, and without phonons nothing is absorbed between the two.", "The transition across r²SCAN's least direct gap, at Γ, is forbidden or nearly so: its Kane energy 2|p|²/m is under 0.01 eV. No transition at that point up to 3.0 eV higher has a mean Kane energy of 1 eV.", "Direct absorption that is under 1 per μm, but can still matter in a thick piece, begins at the least direct gap of 3.78 eV.", "Some polarisation reaches 1 per μm at 4.10 eV, and at 5.65 eV all of them do, a spread of 1.55 eV. By axis, it is first reached at 4.10 eV along a, 5.65 eV along b and 5.58 eV along c.", "Up to 11 eV, the mean ε₂, smoothed, has a peak of 0.24 at 4.9 eV.", "Sunlight (AM1.5G) offers 4.5 mA/cm² above the band gap of 2.65 eV, of which a film 500 nm thick on a mirror, with no reflection at its front, absorbs 0.0 by direct transitions. With only the radiative loss of a perfect absorber with that gap, a film's efficiency would be 0.0%.", "The remaining notes are on the crystal's structure and ground state.", "Learned potentials relaxed some other structures of this formula and put them higher, and DFT didn't calculate them, so one may still be lower."]}, "run_times": {"this_property": ["HSE06 single point with band energies (32 atoms, 72 k-points, bands at 2 k-points): 60 s on 16 vCPUs (AMD EPYC).", "r²SCAN single point with independent-particle optics, 2 runs (32 atoms, 72 k-points): 31 s (1 k-point for the optics, 42 empty bands) and 11 min (75 empty bands) on 4 vCPUs (AMD EPYC).", "Together these used 63 vCPU-minutes."]}}